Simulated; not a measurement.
{"formula": "Mo2FeGaN", "space_group": "P4/mmm", "property": "orbital make-up of the electronic states", "method": {"name": "r²SCAN, with Löwdin's projections of the states", "program": "our DFT code", "known_error": "In our tests on 61 crystals, our DFT code and VASP agreed within 0.05 eV on a centre and 1 point on a share nine times in ten, but another choice of orbitals often changes a share by 10 to 60% of itself, and typically moves a centre by 0.1 eV, or by 0.3 for an early metal's d and 0.7 for a metal's p."}, "notes": ["Our DFT code projects the states on free atoms' orbitals, made orthogonal by Löwdin's method, and our own script averages over energy, so counts and shares are approximate.", "A shell's centre is the mean energy of the middle 80% of its filled states, over all its element's atoms, and its marks are the means around their 10% and 90% points. Its count includes its share of the bonds, so a formally empty shell has one too.", "What a shell has below the lowest energy that is counted, as in the 2s bands of N, O and F, is left out, so its count can be short.", "Energies are from the Fermi level, and states are counted down to −12 eV, or −17 for Ga 4s. A shell may have gaps between its marks, so its centre is a mean and needn't be a level. Weight in a distant band can pull a mark far out, and the centre too.", "Densities of states are of both spins, and are converged to about 5%, except beside narrow peaks and in dips. Those at the Fermi level are averaged over about 0.1 eV, so beside a steep edge they take in its tail.", "The rest of the states lies in shells that aren't named, such as most elements' outer s, or in no orbital, as between the atoms. Most metals' empty p shells aren't projected on, so their neighbours' counts and shares take in part of that weight.", "The remaining notes are on the crystal's structure and ground state.", "r²SCAN can give a metal moments that are too large, or that the real one lacks, and can choose the wrong order."], "caution": "The crystal's structure or ground state is in some doubt; see the notes after the results.", "values": {"filled_shells": {"Mo 4d": {"electrons_per_atom": 5.1, "centre_eV": -2.92, "lower_mark_eV": -7.2, "upper_mark_eV": -0.6}, "Fe 3d": {"electrons_per_atom": 6.7, "centre_eV": -2.69, "lower_mark_eV": -5.5, "upper_mark_eV": -0.7}, "Ga 4s": {"electrons_per_atom": 1.1, "centre_eV": -7.77, "lower_mark_eV": -8.9, "upper_mark_eV": -5.0}, "Ga 4p": {"electrons_per_atom": 2.3, "centre_eV": -3.57, "lower_mark_eV": -5.8, "upper_mark_eV": -1.3}, "N 2p": {"electrons_per_atom": 4.0, "centre_eV": -7.0, "lower_mark_eV": -8.7, "upper_mark_eV": -3.9}}, "states_at_the_fermi_level_per_eV_per_atom": 0.49, "mean_states_per_eV_per_atom_in_ranges_from_the_fermi_level": {"−1.5 to 0 eV": 0.72, "−0.3 to 0 eV": 0.56, "0 to 0.3 eV": 0.52, "0 to 1.5 eV": 0.74}, "shares_at_the_fermi_level_percent": {"Mo 4d": 66, "Fe 3d": 24, "Ga 4p": 4, "N 2p": 1, "the rest": 5}, "states_at_the_fermi_level_per_eV_per_atom_of_its_element": {"Mo 4d": 0.81, "Fe 3d": 0.6, "Ga 4s": 0.007, "Ga 4p": 0.087, "N 2p": 0.03}}, "structure": {"cell": {"a": 4.104, "c": 3.768}, "sites": [["Mo", "2e", 0, 0.5, 0.5], ["Fe", "1a", 0, 0, 0], ["Ga", "1c", 0.5, 0.5, 0], ["N", "1b", 0, 0, 0.5]], "relaxed_in": "r²SCAN", "starting_structure": "a calculated one from the Alexandria database"}, "ground_state": {"method": "r²SCAN", "program": "our DFT code", "energy_above_hull_meV_per_atom": 171, "magnetic_order": "ferromagnetic", "kind_of_order_is_decided_in_this_method": false}, "notes_on_the_results": {"notes": ["Within 1.5 eV of the Fermi level the density of states, per eV and atom and averaged over about 0.1 eV, is highest (1.12) at −1.40 eV. It stays above half of that from −2.68 to −0.18 eV, which reaches beyond those 1.5 eV. Within 1.5 eV of the Fermi level it is lowest (0.48) at +0.05 eV.", "The remaining notes are on the crystal's structure and ground state.", "The magnetic order is undecided, since the lowest states are too close to rank with confidence."]}, "run_times": {"this_property": ["Our DFT code, r²SCAN single point with density of states (5 atoms, 810 k-points, 4,352-point k-mesh for the density of states, spin-polarised): 18 s on 16 vCPUs (AMD EPYC)."]}}